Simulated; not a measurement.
{"formula": "Sr2BiF8", "space_group": "Immm", "property": "orbital make-up of the electronic states", "method": {"name": "r²SCAN, with Löwdin's projections of the states", "program": "our DFT code", "known_error": "In our tests on 61 crystals, our DFT code and VASP agreed within 0.05 eV on a centre and 1 point on a share nine times in ten, but another choice of orbitals often changes a share by 10 to 60% of itself, and typically moves a centre by 0.1 eV, or by 0.3 for an early metal's d and 0.7 for a metal's p."}, "notes": ["Our DFT code projects the states on free atoms' orbitals, made orthogonal by Löwdin's method, and our own script averages over energy, so counts and shares are approximate.", "A shell's centre is the mean energy of the middle 80% of its filled states, over all its element's atoms, and its marks are the means around their 10% and 90% points. Its count includes its share of the bonds, so a formally empty shell has one too.", "What a shell has below the lowest energy that is counted, as in the 2s bands of N, O and F, is left out, so its count can be short.", "Energies are from the Fermi level, and states are counted down to −12 eV, or −17 for Bi 6s. A shell may have gaps between its marks, so its centre is a mean and needn't be a level. Weight in a distant band can pull a mark far out, and the centre too.", "Densities of states are of both spins, and are converged to about 5%, except beside narrow peaks and in dips. Those at the Fermi level are averaged over about 0.1 eV, so beside a steep edge they take in its tail.", "The rest of the states lies in shells that aren't named, such as most elements' outer s, or in no orbital, as between the atoms. Most metals' empty p shells aren't projected on, so their neighbours' counts and shares take in part of that weight.", "The empty d shell of Sr is projected on for the shares, and not for the counts.", "The d shell of Sr is wide enough to take in part of the neighbours' states, so its weight at the Fermi level can be too high.", "These states are calculated without spin–orbit coupling, which would split Bi 6p."], "caution": "The crystal's structure or ground state is in some doubt; see the notes after the results.", "values": {"filled_shells": {"Bi 6s": {"electrons_per_atom": 1.5, "centre_eV": -8.26, "lower_mark_eV": -9.9, "upper_mark_eV": -0.2}, "Bi 6p": {"electrons_per_atom": 0.9, "centre_eV": -5.08, "lower_mark_eV": -5.5, "upper_mark_eV": -4.0}, "F 2p": {"electrons_per_atom": 5.7, "centre_eV": -2.87, "lower_mark_eV": -4.7, "upper_mark_eV": -1.6}}, "states_at_the_fermi_level_per_eV_per_atom": 0.26, "mean_states_per_eV_per_atom_in_ranges_from_the_fermi_level": {"−1.5 to 0 eV": 0.17, "−0.3 to 0 eV": 0.27, "0 to 0.3 eV": 0.25, "0 to 1.5 eV": 0.061}, "shares_at_the_fermi_level_percent": {"F 2p": 67, "Bi 6s": 29, "Sr 4d": 1, "the rest": 2}, "states_at_the_fermi_level_per_eV_per_atom_of_its_element": {"Sr 4d": 0.018, "Bi 6s": 0.84, "Bi 6p": 0.009, "F 2p": 0.24}}, "structure": {"cell": {"a": 4.022, "b": 5.24, "c": 14.535}, "sites": [["Sr", "4i", 0, 0, 0.3233], ["Bi", "2a", 0, 0, 0], ["F", "4h", 0, 0.2707, 0.5], ["F", "4j", 0.5, 0, 0.2221], ["F", "8l", 0, 0.2532, 0.117]], "relaxed_in": "r²SCAN", "starting_structure": "a calculated one from the Alexandria database"}, "ground_state": {"method": "r²SCAN", "program": "our DFT code", "energy_above_hull_meV_per_atom": 78, "magnetic_order": "none", "kind_of_order_is_decided_in_this_method": false}, "notes_on_the_results": {"notes": ["Within 1.5 eV of the Fermi level the density of states, per eV and atom and averaged over about 0.1 eV, is highest (1.67) at the lower end of that range. Within 1.5 eV of the Fermi level it is lowest (0.000) at the upper end of that range.", "The remaining notes are on the crystal's structure and ground state.", "The magnetic order is undecided, since the lowest states are too close to rank with confidence.", "The ground state's Fermi level lies about 0.5 eV above a gap of about 0.9 eV, with 1 electron between them for every 11 atoms, and about 0.4 eV below a gap of about 5.6 eV, with 1 hole between them for every 11 atoms.", "By the formula's charges, its Bi has a partly filled s shell, so in the real crystal those ions may split into two valences and open a gap. In our tests BaBiO₃, SrBiO₃ and BiO₂ were metals with one Bi site, but had gaps in lower forms with two."]}, "run_times": {"this_property": ["Our DFT code, r²SCAN single point with density of states, 2 runs (11 atoms, 9×9×9 k-mesh, 17×17×17 k-mesh for the density of states): 33 to 41 s each on 16 vCPUs (AMD EPYC).", "Of these, the runs added for the analysis of the shells (methods run: r²SCAN) used 8.8 vCPU-minutes.", "Of these, the runs added for the analysis of the Fermi level (methods run: r²SCAN) used 11 vCPU-minutes.", "A calculation may also rest on runs that weren't added for it."]}}